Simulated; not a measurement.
{"formula": "KGdNiO3", "space_group": "Cmcm", "property": "magnetic ground state among collinear orders", "method": {"name": "r²SCAN+U (U = 2.4 eV on Ni)", "program": "dft", "known_error": "On oxides and halides with a U in our tests, it told rightly whether a magnet has a net moment or is an antiferromagnet in 158 of 184, missed measured ordered moments by 0.3 μB on average, and gave an order to 10 of 11 that really have none. Its competing phases and elements may have used any of our builds. Put on one zero, their energies agreed within 0.13 meV per atom in nine of ten, but about one magnetic run in fifty ended in another state."}, "notes": ["The moments are spins alone, and a site's is that within a sphere whose radius is about 0.4 of its atom's shortest bond.", "A label such as O2 counts that element's sites, in the structure's order.", "In our tests on oxides, the gap in r²SCAN with a U missed measured ones by 0.5 eV on average, and was about as often too wide as too narrow."], "caution": "Some of these results are doubtful; see the notes after them.", "structure": {"cell": {"a": 3.515, "b": 12.112, "c": 9.333}, "sites": [["K", "4c", 0, 0.281, 0.25], ["Gd", "4a", 0, 0, 0], ["Ni", "4c", 0, 0.5551, 0.25], ["O", "4c", 0, 0.9649, 0.25], ["O", "8f", 0, 0.3865, 0.5603]], "relaxed_in": "r²SCAN+U (U = 2.4 eV on Ni)", "starting_structure": "a calculated one from the Open Quantum Materials Database"}, "values": {"magnetic_order": "antiferromagnetic", "kind_of_order_is_decided_in_this_method": true, "net_moment_μB_per_formula_unit": 0.0, "site_moments_μB": {"Gd": [6.84, -6.84], "Ni": [1.57, -1.57], "O2": [0.06, -0.06]}, "list_of_orders": [{"order": "the ground state's order (spins opposed in all of the Ni–Ni pairs at 3.51 Å, all at 4.86 Å, half at 6.32 Å, none of the Gd–Gd pairs at 4.67 Å, half of the Gd–Ni pairs at 3.00 Å and all at 5.87 Å)", "energy_meV_per_magnetic_atom": -19.3}, {"order": "spins opposed in all of the Ni–Ni pairs at 3.51 Å, all at 4.86 Å, half at 6.32 Å, none of the Gd–Gd pairs at 4.67 Å, half of the Gd–Ni pairs at 3.00 Å and none at 5.87 Å", "energy_meV_per_magnetic_atom": -19.3}, {"order": "spins opposed in all of the Ni–Ni pairs at 3.51 Å, none at 4.86 Å, half at 6.32 Å, all of the Gd–Gd pairs at 4.67 Å, half of the Gd–Ni pairs at 3.00 Å and half at 5.87 Å", "energy_meV_per_magnetic_atom": -19.3}, {"order": "Gd opposed to Ni (spins opposed in none of the Ni–Ni pairs at 3.51 Å, none at 4.86 Å, none at 6.32 Å, none of the Gd–Gd pairs at 4.67 Å, all of the Gd–Ni pairs at 3.00 Å and all at 5.87 Å)", "energy_meV_per_magnetic_atom": -19.0}, {"order": "parallel spins", "energy_meV_per_magnetic_atom": 0}]}, "ground_state": {"method": "r²SCAN+U", "program": "dft", "energy_above_hull_meV_per_atom": 192}, "notes_on_the_results": {"notes": ["By their coarse meshes of k-points, the list's energies can be several meV off.", "Ni spins are opposed in all of the Ni–Ni pairs at 3.51 Å and in all at 4.85 Å. Gd spins are opposed in all of the Gd–Gd pairs at 3.51 Å and in none at 4.67 Å.", "This is the lowest state found from 11 collinear starts. The list's distances and energies, per Gd or Ni atom, are from rougher runs with fewer k-points, on the structure relaxed from parallel spins. With the two compared states relaxed and with the full k-points, this state lies 20 meV per Gd or Ni atom below parallel spins. In rougher runs, whose k-points may differ, another magnetic order lies only 0.3 meV per Gd or Ni atom above the one that is given, and has a gap in r²SCAN+U that is about 0.6 eV narrower. The list leaves out further states, from −19.0 up.", "The electrons with a U may settle in several states, and this is the lowest that a search found in this cell."]}}